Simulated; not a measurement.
{"material": "amorphous ScTaO₄ on GaN", "family": "amorphous insulators on GaN and silicon carbide", "design": {"channel": "GaN", "host": "Sc", "guest": "Ta", "share": 0.5, "nitrogen": 0}, "what": "one cell of amorphous ScTaO₄", "formula": "Sc17Ta17O68", "method": "Quenched from the melt with the learned potential PET-MAD, which also gave the vibrations, and relaxed with its cell in r²SCAN (our DFT code). The gap with vibrations is from one snapshot, so its difference from the gap at rest is noisy. A gap is at Γ. It passes over one filled level for every 20 anions, and up to as many empty ones that are spread over fewer than ten atoms. The optical permittivity is from r²SCAN in VASP.", "check_against_measurements": {"summary": "Barriers for holes were compared with 18 photoemission values from three groups, mostly of simple oxides on GaN. A change of insulator within one group's values was 0.63 eV off, against 1.03 eV for predicting no change, but among the metal oxides alone it was hardly better than predicting no change. Barriers for electrons failed the same check (1.6 eV off, no better than no change), and oxynitrides, the interface's own dipole and the other properties are unchecked.", "properties": {"barrier for holes": {"bar": "missed, with an error in a change of 0.63 eV, where 0.5 was allowed and predicting no change gives 1.03", "least_change_taken_as_resolved": "0.65 eV"}}, "failed": {"barrier for electrons": "an error in a change of 1.63 eV, against a bar of 0.50 and 1.60 for predicting no change"}}, "known_limit": "Against 12 measured cases on GaN and SiC, ten of this method's conduction edges were within about 0.8 eV, as often high as low. MgO's was about 3 eV too low, and that of an oxide of Al and Ti 1.5 eV too high. So a change in the barrier for electrons between insulators was no better than predicting none.", "caveats": ["By our own rule, a cell is partly crystallised if its cations' strongest Bragg peak is over half a perfect crystal's. Glassy ones have 0.15 to 0.4 of it, and some lie between.", "The hybrid's gaps of these glasses can miss those of real films by about 2 eV either way. Silica's is 9.9 eV against a measured 8.9 (Afanas'ev and Stesmans, 2000), and MgO's barriers on GaN are 2.3 eV for holes and 0.1 for electrons, against a measured 1.2 and 2.8 (Supardan and colleagues, 2019)."], "quench_ps": 15.0, "partly_crystallised": false, "density_g_cm3": 5.784, "optical_permittivity_zz": 4.017, "gap_ev": {"r2scan": 3.942, "hse06": 5.018, "dielectric_dependent_pbe0": 5.778, "dielectric_dependent_pbe0_with_vibrations": 5.539}, "cations": {"Sc": {"anions_around": 5.824, "median_bond_angstrom": 2.109}, "Ta": {"anions_around": 5.882, "median_bond_angstrom": 1.977}}, "largest_force_left_ev_angstrom": 0.028, "structure_from_learned_potential": {"lattice_angstrom": [[11.237, 0.0, 0.0], [0.0, 11.237, 0.0], [0.0, 0.0, 11.237]], "sites_fractional": [["O", 0.0518, 0.3408, 0.6569], ["O", 0.1501, 0.8208, 0.9005], ["O", 0.1046, 0.3876, 0.287], ["O", 0.5081, 0.8676, 0.3826], ["Ta", 0.134, 0.1677, 0.9467], ["Ta", 0.7427, 0.7434, 0.1851], ["O", 0.7865, 0.3096, 0.6738], ["Ta", 0.6614, 0.0474, 0.0218], ["O", 0.5604, 0.7081, 0.8153], ["O", 0.0399, 0.7137, 0.5088], ["Sc", 0.2487, 0.886, 0.0377], ["O", 0.253, 0.2828, 0.8834], ["Ta", 0.9466, 0.0627, 0.431], ["O", 0.8644, 0.1003, 0.5805], ["O", 0.1734, 0.8758, 0.3917], ["Sc", 0.387, 0.3041, 0.6553], ["Sc", 0.0498, 0.7941, 0.2928], ["Ta", 0.2335, 0.0849, 0.6132], ["O", 0.6482, 0.4854, 0.7084], ["Sc", 0.5649, 0.6979, 0.3984], ["O", 0.6768, 0.6728, 0.0224], ["Ta", 0.6655, 0.503, 0.0788], ["O", 0.334, 0.9972, 0.5057], ["Sc", 0.5168, 0.4141, 0.3745], ["O", 0.0899, 0.0608, 0.5121], ["O", 0.5078, 0.6609, 0.5756], ["O", 0.442, 0.4166, 0.5303], ["O", 0.7335, 0.7493, 0.3539], ["O", 0.7045, 0.4118, 0.9457], ["O", 0.4134, 0.2408, 0.0569], ["O", 0.9812, 0.2362, 0.4087], ["O", 0.8955, 0.8116, 0.1725], ["O", 0.1278, 0.6361, 0.2723], ["Sc", 0.076, 0.3675, 0.4829], ["O", 0.6611, 0.8863, 0.1101], ["O", 0.1215, 0.218, 0.0997], ["O", 0.4962, 0.5247, 0.0481], ["O", 0.4974, 0.9875, 0.9702], ["O", 0.4037, 0.5647, 0.3249], ["O", 0.6305, 0.1763, 0.8982], ["Ta", 0.4227, 0.1973, 0.2211], ["Ta", 0.7048, 0.2347, 0.2787], ["Sc", 0.6991, 0.1705, 0.5525], ["Sc", 0.3619, 0.4094, 0.9862], ["O", 0.7985, 0.6126, 0.6089], ["O", 0.8769, 0.0631, 0.8035], ["O", 0.0238, 0.2905, 0.8755], ["Ta", 0.3516, 0.9041, 0.3622], ["O", 0.7865, 0.5743, 0.1778], ["Sc", 0.418, 0.1342, 0.899], ["Ta", 0.6331, 0.6592, 0.6803], ["O", 0.9148, 0.4538, 0.4849], ["O", 0.6989, 0.9175, 0.8819], ["O", 0.3895, 0.7477, 0.0078], ["O", 0.5686, 0.255, 0.6594], ["O", 0.834, 0.2861, 0.1945], ["O", 0.6186, 0.3923, 0.2087], ["O", 0.6037, 0.1411, 0.1601], ["Ta", 0.1365, 0.4096, 0.7935], ["Sc", 0.003, 0.2504, 0.231], ["O", 0.2076, 0.4994, 0.4616], ["O", 0.9238, 0.8938, 0.4163], ["O", 0.3253, 0.742, 0.4657], ["Sc", 0.9624, 0.972, 0.1121], ["O", 0.3516, 0.0492, 0.2558], ["O", 0.4733, 0.3556, 0.8394], ["O", 0.3599, 0.1266, 0.7249], ["O", 0.2888, 0.5289, 0.1292], ["Sc", 0.1901, 0.6629, 0.8354], ["Ta", 0.1826, 0.7869, 0.5477], ["O", 0.1113, 0.1091, 0.7506], ["O", 0.9176, 0.8628, 0.6925], ["O", 0.6507, 0.0378, 0.6557], ["O", 0.0573, 0.5536, 0.7918], ["O", 0.2427, 0.5103, 0.907], ["O", 0.2451, 0.6785, 0.6683], ["Ta", 0.7667, 0.4528, 0.5467], ["O", 0.1748, 0.9082, 0.6645], ["O", 0.7619, 0.1083, 0.374], ["Sc", 0.0469, 0.9419, 0.7958], ["O", 0.2705, 0.4379, 0.6888], ["Ta", 0.2209, 0.504, 0.292], ["O", 0.5625, 0.6811, 0.2142], ["O", 0.2463, 0.2367, 0.5487], ["O", 0.6495, 0.5319, 0.4435], ["O", 0.1174, 0.8824, 0.1509], ["O", 0.3349, 0.7953, 0.2181], ["Ta", 0.7674, 0.9555, 0.7344], ["Sc", 0.3435, 0.5634, 0.5603], ["Ta", 0.4064, 0.6536, 0.1519], ["Sc", 0.9443, 0.2087, 0.7203], ["O", 0.9824, 0.0693, 0.2578], ["Sc", 0.5648, 0.8065, 0.9611], ["O", 0.0388, 0.0257, 0.9602], ["O", 0.7066, 0.8101, 0.6366], ["O", 0.3457, 0.3325, 0.2742], ["O", 0.7067, 0.3213, 0.4364], ["O", 0.5302, 0.2228, 0.3522], ["Sc", 0.8694, 0.7693, 0.5405], ["O", 0.818, 0.0662, 0.0566], ["Ta", 0.6331, 0.3271, 0.7987], ["O", 0.2687, 0.0543, 0.9627]]}, "structure_after_r2scan": {"lattice_angstrom": [[11.405, -0.089, -0.302], [-0.089, 11.067, 0.131], [-0.302, 0.131, 11.221]], "sites_fractional": [["O", 0.0434, 0.3148, 0.6691], ["O", 0.1539, 0.8034, 0.8918], ["O", 0.1242, 0.3727, 0.2005], ["O", 0.4979, 0.8829, 0.3957], ["Ta", 0.1251, 0.1406, 0.9463], ["Ta", 0.7504, 0.7532, 0.1898], ["O", 0.7865, 0.3507, 0.7148], ["Ta", 0.6779, 0.0608, 0.0255], ["O", 0.6268, 0.7681, 0.7877], ["O", 0.0298, 0.7314, 0.4661], ["Sc", 0.2507, 0.8665, 0.0309], ["O", 0.242, 0.2794, 0.9088], ["Ta", 0.9286, 0.0896, 0.4459], ["O", 0.8444, 0.1842, 0.5663], ["O", 0.1627, 0.8844, 0.3651], ["Sc", 0.3877, 0.297, 0.6522], ["Sc", 0.0599, 0.7681, 0.2679], ["Ta", 0.2216, 0.0688, 0.6262], ["O", 0.602, 0.5023, 0.7549], ["Sc", 0.5935, 0.7343, 0.4226], ["O", 0.6777, 0.6844, 0.0285], ["Ta", 0.6722, 0.511, 0.0849], ["O", 0.2992, 0.9578, 0.5236], ["Sc", 0.5293, 0.4281, 0.3915], ["O", 0.0703, 0.0818, 0.5405], ["O", 0.4917, 0.6686, 0.578], ["O", 0.4359, 0.4201, 0.5305], ["O", 0.7586, 0.758, 0.3599], ["O", 0.7048, 0.418, 0.9589], ["O", 0.4155, 0.2444, 0.0664], ["O", 0.0054, 0.259, 0.3974], ["O", 0.9017, 0.8203, 0.1781], ["O", 0.1383, 0.62, 0.2405], ["Sc", 0.1113, 0.3447, 0.5122], ["O", 0.6684, 0.8958, 0.1148], ["O", 0.0906, 0.1483, 0.1067], ["O", 0.5062, 0.5333, 0.0492], ["O", 0.5102, 0.0031, 0.968], ["O", 0.4059, 0.5649, 0.3209], ["O", 0.6622, 0.1894, 0.9022], ["Ta", 0.4339, 0.1999, 0.2305], ["Ta", 0.7091, 0.2576, 0.2743], ["Sc", 0.6672, 0.1642, 0.5293], ["Sc", 0.3717, 0.413, 0.9798], ["O", 0.7981, 0.5982, 0.6448], ["O", 0.8724, 0.0336, 0.7572], ["O", 0.0214, 0.2732, 0.8849], ["Ta", 0.3416, 0.8985, 0.3531], ["O", 0.7949, 0.5829, 0.186], ["Sc", 0.4071, 0.1376, 0.9104], ["Ta", 0.6315, 0.6467, 0.6697], ["O", 0.9332, 0.4647, 0.5035], ["O", 0.7119, 0.9444, 0.8942], ["O", 0.4131, 0.7565, 0.0111], ["O", 0.5775, 0.2603, 0.6568], ["O", 0.8355, 0.3091, 0.1951], ["O", 0.6148, 0.4048, 0.2183], ["O", 0.6108, 0.1573, 0.1616], ["Ta", 0.1377, 0.3903, 0.7991], ["Sc", 0.0013, 0.2474, 0.2235], ["O", 0.208, 0.4748, 0.4315], ["O", 0.885, 0.9349, 0.494], ["O", 0.3078, 0.7384, 0.4436], ["Sc", 0.9809, 0.9869, 0.1219], ["O", 0.3515, 0.0567, 0.2666], ["O", 0.4656, 0.3254, 0.8416], ["O", 0.3534, 0.1199, 0.7331], ["O", 0.3068, 0.5306, 0.1132], ["Sc", 0.1819, 0.6542, 0.8077], ["Ta", 0.1735, 0.7991, 0.5264], ["O", 0.1203, 0.0893, 0.7682], ["O", 0.8884, 0.8151, 0.7142], ["O", 0.658, 0.0208, 0.6358], ["O", 0.054, 0.5319, 0.7989], ["O", 0.2665, 0.5111, 0.8743], ["O", 0.2241, 0.666, 0.6347], ["Ta", 0.7927, 0.4478, 0.5598], ["O", 0.1434, 0.8906, 0.6619], ["O", 0.7571, 0.1225, 0.3701], ["Sc", 0.0245, 0.921, 0.7896], ["O", 0.246, 0.4077, 0.6711], ["Ta", 0.2277, 0.4828, 0.2626], ["O", 0.5763, 0.6889, 0.2339], ["O", 0.2547, 0.2159, 0.5424], ["O", 0.6515, 0.5519, 0.4867], ["O", 0.1205, 0.8729, 0.1359], ["O", 0.3416, 0.7986, 0.2116], ["Ta", 0.7471, 0.9152, 0.73], ["Sc", 0.3365, 0.5715, 0.5298], ["Ta", 0.4252, 0.6542, 0.1569], ["Sc", 0.9156, 0.2101, 0.7338], ["O", 0.9672, 0.0645, 0.2839], ["Sc", 0.5762, 0.8232, 0.9546], ["O", 0.0191, 0.0029, 0.947], ["O", 0.6941, 0.7946, 0.5776], ["O", 0.3572, 0.3331, 0.2788], ["O", 0.7098, 0.345, 0.4356], ["O", 0.5426, 0.2214, 0.3687], ["Sc", 0.8646, 0.7614, 0.5329], ["O", 0.8306, 0.0831, 0.0733], ["Ta", 0.6332, 0.333, 0.8049], ["O", 0.2678, 0.0426, 0.9731]]}, "run_times": ["r²SCAN and HSE06 on the channel's crystal in our DFT code (4 atoms): 11 s on 16 vCPUs (Intel Xeon).", "melt, quench and vibrations of the glass with PET-MAD, 6 runs (102 atoms): 1,487 to 1,581 s each on 4 vCPUs (AMD EPYC).", "r²SCAN relaxation of the glass in our DFT code, 6 runs (102 atoms): 207 to 460 s each on 16 vCPUs (AMD EPYC).", "levels of the glass in our DFT code, once with HSE06 and twice with dielectric-dependent PBE0, 6 runs (102 atoms): 228 to 411 s each on 16 vCPUs (AMD EPYC).", "melt and quench of the insulator on the channel with PET-MAD, 10 runs (285 atoms): 631 to 4,311 s each on 16 vCPUs (AMD EPYC, Intel Xeon).", "r²SCAN relaxation of the stack in our DFT code, 10 runs (375 atoms): 412 to 736 s each on 16 vCPUs (AMD EPYC, Intel Xeon)."]}